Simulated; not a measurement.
{"material": "amorphous Y₀.₇P₀.₃O₁.₈ on GaN", "family": "amorphous insulators on GaN and silicon carbide", "design": {"channel": "GaN", "host": "Y", "guest": "P", "share": 0.3, "nitrogen": 0}, "what": "one periodic stack of amorphous Y₀.₇P₀.₃O₁.₈ and GaN(0001), with two interfaces", "formula": "Ga120Y28H18N120O81P12", "method": "Quenched from the melt with the learned potential PET-MAD, and partly relaxed in r²SCAN with the channel's inner planes held. The barriers use this stack's line-up, HSE06 edges for the channel, and dielectric-dependent PBE0 edges for the vibrating glass. The channel is two mirrored halves, whose backs are capped with hydrogen and face each other across a gap.", "check_against_measurements": {"summary": "Barriers for holes were compared with 18 photoemission values from three groups, mostly of simple oxides on GaN. A change of insulator within one group's values was 0.63 eV off, against 1.03 eV for predicting no change, but among the metal oxides alone it was hardly better than predicting no change. Barriers for electrons failed the same check (1.6 eV off, no better than no change), and oxynitrides, the interface's own dipole and the other properties are unchecked.", "properties": {"barrier for holes": {"bar": "missed, with an error in a change of 0.63 eV, where 0.5 was allowed and predicting no change gives 1.03", "least_change_taken_as_resolved": "0.65 eV"}}, "failed": {"barrier for electrons": "an error in a change of 1.63 eV, against a bar of 0.50 and 1.60 for predicting no change"}}, "known_limit": "Against 12 measured cases on GaN and SiC, ten of this method's conduction edges were within about 0.8 eV, as often high as low. MgO's was about 3 eV too low, and that of an oxide of Al and Ti 1.5 eV too high. So a change in the barrier for electrons between insulators was no better than predicting none.", "caveats": ["By our own rule, a cell is partly crystallised if its cations' strongest Bragg peak is over half a perfect crystal's. Glassy ones have 0.15 to 0.4 of it, and some lie between.", "The hybrid's gaps of these glasses can miss those of real films by about 2 eV either way. Silica's is 9.9 eV against a measured 8.9 (Afanas'ev and Stesmans, 2000), and MgO's barriers on GaN are 2.3 eV for holes and 0.1 for electrons, against a measured 1.2 and 2.8 (Supardan and colleagues, 2019)."], "quench_ps": 13.8, "partly_crystallised": false, "strongest_bragg_peak_of_the_cations": 0.237, "barriers_ev": {"electrons": 2.87, "holes": 1.036}, "r2scan_gap_at_one_k_point_ev": 2.082, "largest_force_left_ev_angstrom": 0.094, "structure_from_learned_potential": {"lattice_angstrom": [[9.567, 5.524, 0.0], [-9.567, 5.524, 0.0], [0.0, 0.0, 47.933]], "sites_fractional": [["Ga", 0.9996, 0.5035, 0.587], ["Ga", 0.1697, 0.8366, 0.5836], ["Ga", 0.9983, 0.001, 0.5838], ["Ga", 0.168, 0.3366, 0.5835], ["Ga", 0.3346, 0.6673, 0.581], ["Ga", 0.3338, 0.1661, 0.5846], ["Ga", 0.4993, 0.5006, 0.5854], ["Ga", 0.6697, 0.8369, 0.5841], ["Ga", 0.5008, 0.0038, 0.5843], ["Ga", 0.6645, 0.3363, 0.5849], ["Ga", 0.8365, 0.6715, 0.5906], ["Ga", 0.834, 0.1668, 0.5844], ["N", 0.1663, 0.6681, 0.5717], ["N", 0.3344, 0.0015, 0.5704], ["N", 0.1669, 0.168, 0.5724], ["N", 0.3352, 0.5008, 0.5699], ["N", 0.5021, 0.8369, 0.5719], ["N", 0.4949, 0.334, 0.5715], ["N", 0.6688, 0.6673, 0.5738], ["N", 0.834, 0.0021, 0.5699], ["N", 0.6681, 0.1688, 0.5721], ["N", 0.8355, 0.5061, 0.5729], ["N", 0.0011, 0.8342, 0.5729], ["N", 0.9999, 0.3368, 0.5727], ["Ga", 0.1653, 0.6662, 0.5308], ["Ga", 0.3335, 0.0002, 0.5304], ["Ga", 0.1669, 0.1666, 0.5311], ["Ga", 0.3342, 0.4995, 0.5301], ["Ga", 0.5012, 0.8346, 0.5307], ["Ga", 0.4993, 0.3336, 0.531], ["Ga", 0.6679, 0.6663, 0.5321], ["Ga", 0.8335, 0.0005, 0.5302], ["Ga", 0.6671, 0.1674, 0.5312], ["Ga", 0.834, 0.5018, 0.5322], ["Ga", 0.9989, 0.8322, 0.5317], ["Ga", 0.9997, 0.3343, 0.5314], ["N", 0.0, 0.5, 0.5178], ["N", 0.1667, 0.8333, 0.5178], ["N", 0.0, 0.0, 0.5178], ["N", 0.1667, 0.3333, 0.5178], ["N", 0.3333, 0.6667, 0.5178], ["N", 0.3333, 0.1667, 0.5178], ["N", 0.5, 0.5, 0.5178], ["N", 0.6667, 0.8333, 0.5178], ["N", 0.5, 0.0, 0.5178], ["N", 0.6667, 0.3333, 0.5178], ["N", 0.8333, 0.6667, 0.5178], ["N", 0.8333, 0.1667, 0.5178], ["Ga", 0.0, 0.5, 0.477], ["Ga", 0.1667, 0.8333, 0.477], ["Ga", 0.0, 0.0, 0.477], ["Ga", 0.1667, 0.3333, 0.477], ["Ga", 0.3333, 0.6667, 0.477], ["Ga", 0.3333, 0.1667, 0.477], ["Ga", 0.5, 0.5, 0.477], ["Ga", 0.6667, 0.8333, 0.477], ["Ga", 0.5, 0.0, 0.477], ["Ga", 0.6667, 0.3333, 0.477], ["Ga", 0.8333, 0.6667, 0.477], ["Ga", 0.8333, 0.1667, 0.477], ["N", 0.1667, 0.6667, 0.4636], ["N", 0.3333, 1.0, 0.4636], ["N", 0.1667, 0.1667, 0.4636], ["N", 0.3333, 0.5, 0.4636], ["N", 0.5, 0.8333, 0.4636], ["N", 0.5, 0.3333, 0.4636], ["N", 0.6667, 0.6667, 0.4636], ["N", 0.8333, 1.0, 0.4636], ["N", 0.6667, 0.1667, 0.4636], ["N", 0.8333, 0.5, 0.4636], ["N", 0.0, 0.8333, 0.4636], ["N", 1.0, 0.3333, 0.4636], ["Ga", 0.1667, 0.6667, 0.4228], ["Ga", 0.3333, 1.0, 0.4228], ["Ga", 0.1667, 0.1667, 0.4228], ["Ga", 0.3333, 0.5, 0.4228], ["Ga", 0.5, 0.8333, 0.4228], ["Ga", 0.5, 0.3333, 0.4228], ["Ga", 0.6667, 0.6667, 0.4228], ["Ga", 0.8333, 1.0, 0.4228], ["Ga", 0.6667, 0.1667, 0.4228], ["Ga", 0.8333, 0.5, 0.4228], ["Ga", 0.0, 0.8333, 0.4228], ["Ga", 1.0, 0.3333, 0.4228], ["N", 0.0, 0.5, 0.4094], ["N", 0.1667, 0.8333, 0.4094], ["N", 0.0, 0.0, 0.4094], ["N", 0.1667, 0.3333, 0.4094], ["N", 0.3333, 0.6667, 0.4094], ["N", 0.3333, 0.1667, 0.4094], ["N", 0.5, 0.5, 0.4094], ["N", 0.6667, 0.8333, 0.4094], ["N", 0.5, 0.0, 0.4094], ["N", 0.6667, 0.3333, 0.4094], ["N", 0.8333, 0.6667, 0.4094], ["N", 0.8333, 0.1667, 0.4094], ["Ga", 0.0, 0.5, 0.3686], ["Ga", 0.1667, 0.8333, 0.3686], ["Ga", 0.0, 0.0, 0.3686], ["Ga", 0.1667, 0.3333, 0.3686], ["Ga", 0.3333, 0.6667, 0.3686], ["Ga", 0.3333, 0.1667, 0.3686], ["Ga", 0.5, 0.5, 0.3686], ["Ga", 0.6667, 0.8333, 0.3686], ["Ga", 0.5, 0.0, 0.3686], ["Ga", 0.6667, 0.3333, 0.3686], ["Ga", 0.8333, 0.6667, 0.3686], ["Ga", 0.8333, 0.1667, 0.3686], ["N", 0.1667, 0.6667, 0.3553], ["N", 0.3333, 1.0, 0.3553], ["N", 0.1667, 0.1667, 0.3553], ["N", 0.3333, 0.5, 0.3553], ["N", 0.5, 0.8333, 0.3553], ["N", 0.5, 0.3333, 0.3553], ["N", 0.6667, 0.6667, 0.3553], ["N", 0.8333, 1.0, 0.3553], ["N", 0.6667, 0.1667, 0.3553], ["N", 0.8333, 0.5, 0.3553], ["N", 0.0, 0.8333, 0.3553], ["N", 1.0, 0.3333, 0.3553], ["H", 0.3333, 1.0, 0.334], ["H", 0.1667, 0.1667, 0.334], ["H", 0.3333, 0.5, 0.334], ["H", 0.5, 0.8333, 0.334], ["H", 0.6667, 0.6667, 0.334], ["H", 0.6667, 0.1667, 0.334], ["H", 0.8333, 0.5, 0.334], ["H", 0.0, 0.8333, 0.334], ["H", 1.0, 0.3333, 0.334], ["Ga", 0.0048, 0.5008, 0.0008], ["Ga", 0.1668, 0.8325, 0.9982], ["Ga", 0.0039, 0.0032, 0.9981], ["Ga", 0.1662, 0.3296, 0.0044], ["Ga", 0.3452, 0.6618, 0.0008], ["Ga", 0.3397, 0.1671, 0.9975], ["Ga", 0.4932, 0.5157, 0.9999], ["Ga", 0.6754, 0.8377, 0.9973], ["Ga", 0.5048, 0.9977, 0.999], ["Ga", 0.6692, 0.3324, 0.9978], ["Ga", 0.8326, 0.6632, 0.0006], ["Ga", 0.837, 0.1684, 0.0022], ["N", 0.1751, 0.6678, 0.0115], ["N", 0.3368, 0.9995, 0.0121], ["N", 0.1719, 0.1645, 0.0131], ["N", 0.3261, 0.4921, 0.017], ["N", 0.5068, 0.8345, 0.0132], ["N", 0.5031, 0.3429, 0.0101], ["N", 0.668, 0.6689, 0.013], ["N", 0.8393, 0.0033, 0.0131], ["N", 0.6681, 0.1666, 0.0131], ["N", 0.8366, 0.4974, 0.0132], ["N", 0.0007, 0.8338, 0.0126], ["N", 0.001, 0.3341, 0.0151], ["Ga", 0.1684, 0.6675, 0.0535], ["Ga", 0.3339, 0.9999, 0.0532], ["Ga", 0.1675, 0.1651, 0.054], ["Ga", 0.3331, 0.4994, 0.0562], ["Ga", 0.5018, 0.8343, 0.0537], ["Ga", 0.5003, 0.3349, 0.0526], ["Ga", 0.6667, 0.6674, 0.0538], ["Ga", 0.834, 0.9995, 0.0539], ["Ga", 0.6663, 0.1666, 0.054], ["Ga", 0.8333, 0.4992, 0.054], ["Ga", 0.0004, 0.8339, 0.0535], ["Ga", 0.9999, 0.3336, 0.0553], ["N", 0.0, 0.5, 0.0675], ["N", 0.1667, 0.8333, 0.0675], ["N", 0.0, 0.0, 0.0675], ["N", 0.1667, 0.3333, 0.0675], ["N", 0.3333, 0.6667, 0.0675], ["N", 0.3333, 0.1667, 0.0675], ["N", 0.5, 0.5, 0.0675], ["N", 0.6667, 0.8333, 0.0675], ["N", 0.5, 0.0, 0.0675], ["N", 0.6667, 0.3333, 0.0675], ["N", 0.8333, 0.6667, 0.0675], ["N", 0.8333, 0.1667, 0.0675], ["Ga", 0.0, 0.5, 0.1084], ["Ga", 0.1667, 0.8333, 0.1084], ["Ga", 0.0, 0.0, 0.1084], ["Ga", 0.1667, 0.3333, 0.1084], ["Ga", 0.3333, 0.6667, 0.1084], ["Ga", 0.3333, 0.1667, 0.1084], ["Ga", 0.5, 0.5, 0.1084], ["Ga", 0.6667, 0.8333, 0.1084], ["Ga", 0.5, 0.0, 0.1084], ["Ga", 0.6667, 0.3333, 0.1084], ["Ga", 0.8333, 0.6667, 0.1084], ["Ga", 0.8333, 0.1667, 0.1084], ["N", 0.1667, 0.6667, 0.1217], ["N", 0.3333, 1.0, 0.1217], ["N", 0.1667, 0.1667, 0.1217], ["N", 0.3333, 0.5, 0.1217], ["N", 0.5, 0.8333, 0.1217], ["N", 0.5, 0.3333, 0.1217], ["N", 0.6667, 0.6667, 0.1217], ["N", 0.8333, 1.0, 0.1217], ["N", 0.6667, 0.1667, 0.1217], ["N", 0.8333, 0.5, 0.1217], ["N", 0.0, 0.8333, 0.1217], ["N", 1.0, 0.3333, 0.1217], ["Ga", 0.1667, 0.6667, 0.1625], ["Ga", 0.3333, 1.0, 0.1625], ["Ga", 0.1667, 0.1667, 0.1625], ["Ga", 0.3333, 0.5, 0.1625], ["Ga", 0.5, 0.8333, 0.1625], ["Ga", 0.5, 0.3333, 0.1625], ["Ga", 0.6667, 0.6667, 0.1625], ["Ga", 0.8333, 1.0, 0.1625], ["Ga", 0.6667, 0.1667, 0.1625], ["Ga", 0.8333, 0.5, 0.1625], ["Ga", 0.0, 0.8333, 0.1625], ["Ga", 1.0, 0.3333, 0.1625], ["N", 0.0, 0.5, 0.1759], ["N", 0.1667, 0.8333, 0.1759], ["N", 0.0, 0.0, 0.1759], ["N", 0.1667, 0.3333, 0.1759], ["N", 0.3333, 0.6667, 0.1759], ["N", 0.3333, 0.1667, 0.1759], ["N", 0.5, 0.5, 0.1759], ["N", 0.6667, 0.8333, 0.1759], ["N", 0.5, 0.0, 0.1759], ["N", 0.6667, 0.3333, 0.1759], ["N", 0.8333, 0.6667, 0.1759], ["N", 0.8333, 0.1667, 0.1759], ["Ga", 0.0, 0.5, 0.2167], ["Ga", 0.1667, 0.8333, 0.2167], ["Ga", 0.0, 0.0, 0.2167], ["Ga", 0.1667, 0.3333, 0.2167], ["Ga", 0.3333, 0.6667, 0.2167], ["Ga", 0.3333, 0.1667, 0.2167], ["Ga", 0.5, 0.5, 0.2167], ["Ga", 0.6667, 0.8333, 0.2167], ["Ga", 0.5, 0.0, 0.2167], ["Ga", 0.6667, 0.3333, 0.2167], ["Ga", 0.8333, 0.6667, 0.2167], ["Ga", 0.8333, 0.1667, 0.2167], ["N", 0.1667, 0.6667, 0.2301], ["N", 0.3333, 1.0, 0.2301], ["N", 0.1667, 0.1667, 0.2301], ["N", 0.3333, 0.5, 0.2301], ["N", 0.5, 0.8333, 0.2301], ["N", 0.5, 0.3333, 0.2301], ["N", 0.6667, 0.6667, 0.2301], ["N", 0.8333, 1.0, 0.2301], ["N", 0.6667, 0.1667, 0.2301], ["N", 0.8333, 0.5, 0.2301], ["N", 0.0, 0.8333, 0.2301], ["N", 1.0, 0.3333, 0.2301], ["H", 0.3333, 1.0, 0.2514], ["H", 0.1667, 0.1667, 0.2514], ["H", 0.3333, 0.5, 0.2514], ["H", 0.5, 0.8333, 0.2514], ["H", 0.6667, 0.6667, 0.2514], ["H", 0.6667, 0.1667, 0.2514], ["H", 0.8333, 0.5, 0.2514], ["H", 0.0, 0.8333, 0.2514], ["H", 1.0, 0.3333, 0.2514], ["O", 0.8528, 0.6862, 0.6288], ["O", 0.2998, 0.5257, 0.6632], ["O", 0.7104, 0.8578, 0.96], ["O", 0.3919, 0.0966, 0.7922], ["O", 0.0245, 0.4729, 0.9614], ["O", 0.0572, 0.4716, 0.7992], ["P", 0.1007, 0.6957, 0.7088], ["O", 0.5073, 0.1038, 0.9063], ["O", 0.0283, 0.3262, 0.9205], ["O", 0.026, 0.0235, 0.9598], ["P", 0.475, 0.4825, 0.9003], ["O", 0.3789, 0.1695, 0.8547], ["Y", 0.8379, 0.2945, 0.8175], ["O", 0.6245, 0.1884, 0.831], ["O", 0.4912, 0.7491, 0.7295], ["Y", 0.2254, 0.9147, 0.7684], ["P", 0.8345, 0.0025, 0.633], ["O", 0.2116, 0.8551, 0.6234], ["P", 0.0205, 0.3384, 0.9521], ["Y", 0.9296, 0.8985, 0.8162], ["Y", 0.3395, 0.9596, 0.9344], ["O", 0.7737, 0.0416, 0.7472], ["O", 0.2876, 0.8606, 0.8493], ["O", 0.732, 0.2774, 0.7249], ["O", 0.4109, 0.4826, 0.8234], ["O", 0.1993, 0.3711, 0.6218], ["O", 0.596, 0.9588, 0.7822], ["O", 0.0792, 0.0169, 0.6896], ["O", 0.0417, 0.8075, 0.7929], ["Y", 0.7993, 0.4762, 0.6475], ["O", 0.8661, 0.6679, 0.9053], ["O", 0.3709, 0.7882, 0.916], ["O", 0.786, 0.3082, 0.6724], ["O", 0.1248, 0.0702, 0.8286], ["O", 0.6415, 0.4777, 0.7351], ["O", 0.7727, 0.8681, 0.7794], ["Y", 0.331, 0.2344, 0.816], ["P", 0.193, 0.236, 0.7507], ["Y", 0.1862, 0.9812, 0.8643], ["O", 0.3161, 0.1181, 0.6228], ["O", 0.3408, 0.1563, 0.959], ["O", 0.1731, 0.8404, 0.7224], ["P", 0.3395, 0.0022, 0.6347], ["O", 0.5186, 0.9902, 0.9605], ["Y", 0.6858, 0.1476, 0.9324], ["O", 0.4331, 0.6162, 0.9716], ["O", 0.2001, 0.5086, 0.7476], ["O", 0.0092, 0.527, 0.6254], ["Y", 0.9647, 0.3984, 0.8816], ["Y", 0.3605, 0.7342, 0.8742], ["O", 0.8487, 0.1024, 0.7994], ["P", 0.5492, 0.5389, 0.8065], ["Y", 0.5557, 0.9675, 0.7306], ["Y", 0.1998, 0.1837, 0.9347], ["O", 0.2142, 0.6645, 0.6966], ["O", 0.3244, 0.6385, 0.6198], ["P", 0.7398, 0.0048, 0.8689], ["O", 0.5461, 0.5318, 0.9294], ["P", 0.5963, 0.4641, 0.7036], ["O", 0.6819, 0.3137, 0.9602], ["O", 0.4724, 0.6125, 0.8889], ["Y", 0.0939, 0.6758, 0.8245], ["Y", 0.3253, 0.5458, 0.7115], ["O", 0.4336, 0.0687, 0.736], ["Y", 0.5338, 0.7457, 0.9354], ["Y", 0.469, 0.9816, 0.819], ["Y", 0.7261, 0.4862, 0.9319], ["Y", 0.9757, 0.8285, 0.9384], ["Y", 0.2934, 0.1022, 0.7045], ["O", 0.2897, 0.7697, 0.7943], ["O", 0.5801, 0.4531, 0.8833], ["O", 0.163, 0.9939, 0.9104], ["O", 0.3326, 0.9916, 0.6661], ["O", 0.7047, 0.0766, 0.6962], ["O", 0.4623, 0.5132, 0.6243], ["O", 0.2624, 0.318, 0.7773], ["O", 0.683, 0.6358, 0.823], ["O", 0.7252, 0.5435, 0.6845], ["O", 0.1525, 0.5701, 0.8628], ["P", 0.7508, 0.9957, 0.7783], ["O", 0.1503, 0.8254, 0.9599], ["O", 0.8304, 0.6462, 0.9629], ["O", 0.7738, 0.3482, 0.9043], ["O", 0.8155, 0.8323, 0.7117], ["O", 0.9984, 0.5809, 0.7276], ["O", 0.5261, 0.6125, 0.7811], ["O", 0.8439, 0.1394, 0.6228], ["O", 0.1916, 0.0937, 0.7498], ["O", 0.9634, 0.9941, 0.6218], ["O", 0.8652, 0.4709, 0.8484], ["O", 0.7173, 0.9908, 0.901], ["Y", 0.1797, 0.6684, 0.6504], ["O", 0.1479, 0.33, 0.9639], ["Y", 0.9674, 0.3887, 0.7507], ["Y", 0.2808, 0.5576, 0.7878], ["O", 0.7781, 0.3213, 0.7774], ["O", 0.6439, 0.3494, 0.621], ["O", 0.9897, 0.7869, 0.8479], ["O", 0.8822, 0.208, 0.9623], ["O", 0.8398, 0.9857, 0.6641], ["Y", 0.9243, 0.0623, 0.71], ["P", 0.3254, 0.5055, 0.633], ["P", 0.7871, 0.2383, 0.699], ["O", 0.0309, 0.7016, 0.6802], ["O", 0.5536, 0.4072, 0.7963], ["O", 0.8164, 0.9329, 0.8569], ["O", 0.5265, 0.5559, 0.7035], ["O", 0.697, 0.8761, 0.6219], ["O", 0.4708, 0.0055, 0.6228], ["Y", 0.6578, 0.7045, 0.7411], ["O", 0.4994, 0.3128, 0.6954], ["O", 0.5887, 0.934, 0.8552], ["Y", 0.9065, 0.8154, 0.6726], ["O", 0.3329, 0.3519, 0.9022], ["Y", 0.5836, 0.2444, 0.8717], ["Y", 0.7979, 0.6191, 0.8629], ["Y", 0.5836, 0.2778, 0.7607], ["O", 0.9414, 0.2807, 0.7062], ["O", 0.0423, 0.2058, 0.7486], ["O", 0.274, 0.3102, 0.7236], ["O", 0.8285, 0.1693, 0.8624]]}, "structure_after_r2scan": {"lattice_angstrom": [[9.567, 5.524, 0.0], [-9.567, 5.524, 0.0], [0.0, 0.0, 47.933]], "sites_fractional": [["Ga", 0.9981, 0.5022, 0.5875], ["Ga", 0.1687, 0.8358, 0.5837], ["Ga", 0.9975, 0.9999, 0.5841], ["Ga", 0.1672, 0.3356, 0.5839], ["Ga", 0.3335, 0.6666, 0.5815], ["Ga", 0.333, 0.1653, 0.5851], ["Ga", 0.4985, 0.5002, 0.586], ["Ga", 0.6687, 0.836, 0.5842], ["Ga", 0.5001, 0.0033, 0.5849], ["Ga", 0.6639, 0.3357, 0.5853], ["Ga", 0.8347, 0.6695, 0.591], ["Ga", 0.8333, 0.1659, 0.5848], ["N", 0.1653, 0.6672, 0.5719], ["N", 0.334, 0.0012, 0.5706], ["N", 0.1663, 0.1673, 0.5726], ["N", 0.3345, 0.5006, 0.5702], ["N", 0.501, 0.8364, 0.5721], ["N", 0.4941, 0.3337, 0.5719], ["N", 0.6675, 0.6665, 0.5738], ["N", 0.8335, 0.0016, 0.57], ["N", 0.6674, 0.1678, 0.5724], ["N", 0.8347, 0.5051, 0.573], ["N", 0.9999, 0.8333, 0.5731], ["N", 0.9993, 0.3359, 0.5729], ["Ga", 0.1651, 0.6661, 0.531], ["Ga", 0.3336, 0.0003, 0.5305], ["Ga", 0.1669, 0.1666, 0.5313], ["Ga", 0.3342, 0.4995, 0.5303], ["Ga", 0.501, 0.8347, 0.5309], ["Ga", 0.4991, 0.3336, 0.5313], ["Ga", 0.6676, 0.666, 0.5322], ["Ga", 0.8335, 0.0005, 0.5303], ["Ga", 0.667, 0.1672, 0.5314], ["Ga", 0.834, 0.5017, 0.5324], ["Ga", 0.9987, 0.8321, 0.5318], ["Ga", 0.9996, 0.3342, 0.5316], ["N", 0.0, 0.5, 0.5178], ["N", 0.1667, 0.8333, 0.5178], ["N", 0.0, 0.0, 0.5178], ["N", 0.1667, 0.3333, 0.5178], ["N", 0.3333, 0.6667, 0.5178], ["N", 0.3333, 0.1667, 0.5178], ["N", 0.5, 0.5, 0.5178], ["N", 0.6667, 0.8333, 0.5178], ["N", 0.5, 0.0, 0.5178], ["N", 0.6667, 0.3333, 0.5178], ["N", 0.8333, 0.6667, 0.5178], ["N", 0.8333, 0.1667, 0.5178], ["Ga", 0.0, 0.5, 0.477], ["Ga", 0.1667, 0.8333, 0.477], ["Ga", 0.0, 0.0, 0.477], ["Ga", 0.1667, 0.3333, 0.477], ["Ga", 0.3333, 0.6667, 0.477], ["Ga", 0.3333, 0.1667, 0.477], ["Ga", 0.5, 0.5, 0.477], ["Ga", 0.6667, 0.8333, 0.477], ["Ga", 0.5, 0.0, 0.477], ["Ga", 0.6667, 0.3333, 0.477], ["Ga", 0.8333, 0.6667, 0.477], ["Ga", 0.8333, 0.1667, 0.477], ["N", 0.1667, 0.6667, 0.4636], ["N", 0.3333, 1.0, 0.4636], ["N", 0.1667, 0.1667, 0.4636], ["N", 0.3333, 0.5, 0.4636], ["N", 0.5, 0.8333, 0.4636], ["N", 0.5, 0.3333, 0.4636], ["N", 0.6667, 0.6667, 0.4636], ["N", 0.8333, 1.0, 0.4636], ["N", 0.6667, 0.1667, 0.4636], ["N", 0.8333, 0.5, 0.4636], ["N", 0.0, 0.8333, 0.4636], ["N", 1.0, 0.3333, 0.4636], ["Ga", 0.1667, 0.6667, 0.4228], ["Ga", 0.3333, 1.0, 0.4228], ["Ga", 0.1667, 0.1667, 0.4228], ["Ga", 0.3333, 0.5, 0.4228], ["Ga", 0.5, 0.8333, 0.4228], ["Ga", 0.5, 0.3333, 0.4228], ["Ga", 0.6667, 0.6667, 0.4228], ["Ga", 0.8333, 1.0, 0.4228], ["Ga", 0.6667, 0.1667, 0.4228], ["Ga", 0.8333, 0.5, 0.4228], ["Ga", 0.0, 0.8333, 0.4228], ["Ga", 1.0, 0.3333, 0.4228], ["N", 0.0, 0.5, 0.4094], ["N", 0.1667, 0.8333, 0.4094], ["N", 0.0, 0.0, 0.4094], ["N", 0.1667, 0.3333, 0.4094], ["N", 0.3333, 0.6667, 0.4094], ["N", 0.3333, 0.1667, 0.4094], ["N", 0.5, 0.5, 0.4094], ["N", 0.6667, 0.8333, 0.4094], ["N", 0.5, 0.0, 0.4094], ["N", 0.6667, 0.3333, 0.4094], ["N", 0.8333, 0.6667, 0.4094], ["N", 0.8333, 0.1667, 0.4094], ["Ga", 0.0, 0.5, 0.3686], ["Ga", 0.1667, 0.8333, 0.3686], ["Ga", 0.0, 0.0, 0.3686], ["Ga", 0.1667, 0.3333, 0.3686], ["Ga", 0.3333, 0.6667, 0.3686], ["Ga", 0.3333, 0.1667, 0.3686], ["Ga", 0.5, 0.5, 0.3686], ["Ga", 0.6667, 0.8333, 0.3686], ["Ga", 0.5, 0.0, 0.3686], ["Ga", 0.6667, 0.3333, 0.3686], ["Ga", 0.8333, 0.6667, 0.3686], ["Ga", 0.8333, 0.1667, 0.3686], ["N", 0.1667, 0.6667, 0.3553], ["N", 0.3333, 1.0, 0.3553], ["N", 0.1667, 0.1667, 0.3553], ["N", 0.3333, 0.5, 0.3553], ["N", 0.5, 0.8333, 0.3553], ["N", 0.5, 0.3333, 0.3553], ["N", 0.6667, 0.6667, 0.3553], ["N", 0.8333, 1.0, 0.3553], ["N", 0.6667, 0.1667, 0.3553], ["N", 0.8333, 0.5, 0.3553], ["N", 0.0, 0.8333, 0.3553], ["N", 1.0, 0.3333, 0.3553], ["H", 0.3333, 1.0, 0.334], ["H", 0.1667, 0.1667, 0.334], ["H", 0.3333, 0.5, 0.334], ["H", 0.5, 0.8333, 0.334], ["H", 0.6667, 0.6667, 0.334], ["H", 0.6667, 0.1667, 0.334], ["H", 0.8333, 0.5, 0.334], ["H", 0.0, 0.8333, 0.334], ["H", 1.0, 0.3333, 0.334], ["Ga", 0.0031, 0.4996, 0.0009], ["Ga", 0.1648, 0.8315, 0.9985], ["Ga", 0.0016, 0.0014, 0.9984], ["Ga", 0.1644, 0.329, 0.0042], ["Ga", 0.3435, 0.6615, 0.001], ["Ga", 0.3373, 0.1664, 0.9977], ["Ga", 0.4918, 0.5154, 0.9998], ["Ga", 0.6731, 0.837, 0.9976], ["Ga", 0.502, 0.9964, 0.9992], ["Ga", 0.6672, 0.3312, 0.9982], ["Ga", 0.8304, 0.6615, 0.0008], ["Ga", 0.8349, 0.1672, 0.0025], ["N", 0.1731, 0.6666, 0.0117], ["N", 0.335, 0.9989, 0.0123], ["N", 0.1699, 0.164, 0.0132], ["N", 0.3248, 0.4914, 0.017], ["N", 0.5051, 0.8339, 0.0135], ["N", 0.5015, 0.342, 0.0104], ["N", 0.6663, 0.668, 0.0132], ["N", 0.8378, 0.0026, 0.0133], ["N", 0.6662, 0.165, 0.0133], ["N", 0.8354, 0.4961, 0.0133], ["N", 0.9988, 0.8323, 0.0129], ["N", 0.9996, 0.3332, 0.0152], ["Ga", 0.1682, 0.6673, 0.0534], ["Ga", 0.3336, 0.9999, 0.0532], ["Ga", 0.1672, 0.1651, 0.054], ["Ga", 0.3329, 0.4992, 0.0561], ["Ga", 0.5015, 0.8342, 0.0538], ["Ga", 0.4999, 0.335, 0.0526], ["Ga", 0.6664, 0.6672, 0.0538], ["Ga", 0.8338, 0.9994, 0.0539], ["Ga", 0.6659, 0.1663, 0.054], ["Ga", 0.8331, 0.4991, 0.0539], ["Ga", 1.0, 0.8336, 0.0535], ["Ga", 0.9998, 0.3336, 0.0553], ["N", 0.0, 0.5, 0.0675], ["N", 0.1667, 0.8333, 0.0675], ["N", 0.0, 0.0, 0.0675], ["N", 0.1667, 0.3333, 0.0675], ["N", 0.3333, 0.6667, 0.0675], ["N", 0.3333, 0.1667, 0.0675], ["N", 0.5, 0.5, 0.0675], ["N", 0.6667, 0.8333, 0.0675], ["N", 0.5, 0.0, 0.0675], ["N", 0.6667, 0.3333, 0.0675], ["N", 0.8333, 0.6667, 0.0675], ["N", 0.8333, 0.1667, 0.0675], ["Ga", 0.0, 0.5, 0.1084], ["Ga", 0.1667, 0.8333, 0.1084], ["Ga", 0.0, 0.0, 0.1084], ["Ga", 0.1667, 0.3333, 0.1084], ["Ga", 0.3333, 0.6667, 0.1084], ["Ga", 0.3333, 0.1667, 0.1084], ["Ga", 0.5, 0.5, 0.1084], ["Ga", 0.6667, 0.8333, 0.1084], ["Ga", 0.5, 0.0, 0.1084], ["Ga", 0.6667, 0.3333, 0.1084], ["Ga", 0.8333, 0.6667, 0.1084], ["Ga", 0.8333, 0.1667, 0.1084], ["N", 0.1667, 0.6667, 0.1217], ["N", 0.3333, 1.0, 0.1217], ["N", 0.1667, 0.1667, 0.1217], ["N", 0.3333, 0.5, 0.1217], ["N", 0.5, 0.8333, 0.1217], ["N", 0.5, 0.3333, 0.1217], ["N", 0.6667, 0.6667, 0.1217], ["N", 0.8333, 1.0, 0.1217], ["N", 0.6667, 0.1667, 0.1217], ["N", 0.8333, 0.5, 0.1217], ["N", 0.0, 0.8333, 0.1217], ["N", 1.0, 0.3333, 0.1217], ["Ga", 0.1667, 0.6667, 0.1625], ["Ga", 0.3333, 1.0, 0.1625], ["Ga", 0.1667, 0.1667, 0.1625], ["Ga", 0.3333, 0.5, 0.1625], ["Ga", 0.5, 0.8333, 0.1625], ["Ga", 0.5, 0.3333, 0.1625], ["Ga", 0.6667, 0.6667, 0.1625], ["Ga", 0.8333, 1.0, 0.1625], ["Ga", 0.6667, 0.1667, 0.1625], ["Ga", 0.8333, 0.5, 0.1625], ["Ga", 0.0, 0.8333, 0.1625], ["Ga", 1.0, 0.3333, 0.1625], ["N", 0.0, 0.5, 0.1759], ["N", 0.1667, 0.8333, 0.1759], ["N", 0.0, 0.0, 0.1759], ["N", 0.1667, 0.3333, 0.1759], ["N", 0.3333, 0.6667, 0.1759], ["N", 0.3333, 0.1667, 0.1759], ["N", 0.5, 0.5, 0.1759], ["N", 0.6667, 0.8333, 0.1759], ["N", 0.5, 0.0, 0.1759], ["N", 0.6667, 0.3333, 0.1759], ["N", 0.8333, 0.6667, 0.1759], ["N", 0.8333, 0.1667, 0.1759], ["Ga", 0.0, 0.5, 0.2167], ["Ga", 0.1667, 0.8333, 0.2167], ["Ga", 0.0, 0.0, 0.2167], ["Ga", 0.1667, 0.3333, 0.2167], ["Ga", 0.3333, 0.6667, 0.2167], ["Ga", 0.3333, 0.1667, 0.2167], ["Ga", 0.5, 0.5, 0.2167], ["Ga", 0.6667, 0.8333, 0.2167], ["Ga", 0.5, 0.0, 0.2167], ["Ga", 0.6667, 0.3333, 0.2167], ["Ga", 0.8333, 0.6667, 0.2167], ["Ga", 0.8333, 0.1667, 0.2167], ["N", 0.1667, 0.6667, 0.2301], ["N", 0.3333, 1.0, 0.2301], ["N", 0.1667, 0.1667, 0.2301], ["N", 0.3333, 0.5, 0.2301], ["N", 0.5, 0.8333, 0.2301], ["N", 0.5, 0.3333, 0.2301], ["N", 0.6667, 0.6667, 0.2301], ["N", 0.8333, 1.0, 0.2301], ["N", 0.6667, 0.1667, 0.2301], ["N", 0.8333, 0.5, 0.2301], ["N", 0.0, 0.8333, 0.2301], ["N", 1.0, 0.3333, 0.2301], ["H", 0.3333, 1.0, 0.2514], ["H", 0.1667, 0.1667, 0.2514], ["H", 0.3333, 0.5, 0.2514], ["H", 0.5, 0.8333, 0.2514], ["H", 0.6667, 0.6667, 0.2514], ["H", 0.6667, 0.1667, 0.2514], ["H", 0.8333, 0.5, 0.2514], ["H", 0.0, 0.8333, 0.2514], ["H", 1.0, 0.3333, 0.2514], ["O", 0.8453, 0.6794, 0.6291], ["O", 0.2962, 0.5225, 0.6637], ["O", 0.7044, 0.8563, 0.9604], ["O", 0.3763, 0.0854, 0.7932], ["O", 0.0196, 0.4683, 0.9618], ["O", 0.0431, 0.4625, 0.8008], ["P", 0.0826, 0.6802, 0.7089], ["O", 0.5013, 0.1033, 0.9067], ["O", 0.0181, 0.3199, 0.9207], ["O", 0.0201, 0.0168, 0.9602], ["P", 0.4669, 0.4797, 0.9015], ["O", 0.3677, 0.1646, 0.8557], ["Y", 0.8236, 0.2849, 0.8177], ["O", 0.6104, 0.1754, 0.8312], ["O", 0.4767, 0.7382, 0.7309], ["Y", 0.2135, 0.9058, 0.7686], ["P", 0.8322, 0.0001, 0.6331], ["O", 0.2081, 0.852, 0.6234], ["P", 0.0136, 0.3332, 0.9521], ["Y", 0.9178, 0.8911, 0.8171], ["Y", 0.3331, 0.9553, 0.9342], ["O", 0.7608, 0.0269, 0.7475], ["O", 0.2755, 0.8524, 0.8498], ["O", 0.7096, 0.2501, 0.7261], ["O", 0.3943, 0.4708, 0.8238], ["O", 0.1976, 0.369, 0.6222], ["O", 0.5842, 0.9508, 0.7827], ["O", 0.0664, 0.003, 0.6904], ["O", 0.0331, 0.8037, 0.7941], ["Y", 0.7942, 0.4697, 0.6487], ["O", 0.8567, 0.662, 0.9057], ["O", 0.3615, 0.7838, 0.9159], ["O", 0.7565, 0.291, 0.6735], ["O", 0.1106, 0.0635, 0.8302], ["O", 0.6357, 0.4718, 0.736], ["O", 0.7588, 0.8568, 0.7807], ["Y", 0.3159, 0.2236, 0.8166], ["P", 0.1776, 0.2248, 0.7508], ["Y", 0.1755, 0.9734, 0.8648], ["O", 0.3135, 0.1156, 0.6233], ["O", 0.334, 0.1541, 0.9594], ["O", 0.1518, 0.823, 0.7231], ["P", 0.3355, 0.9986, 0.635], ["O", 0.5115, 0.9861, 0.9607], ["Y", 0.679, 0.1438, 0.9325], ["O", 0.4304, 0.6177, 0.9717], ["O", 0.1828, 0.4961, 0.748], ["O", 0.005, 0.5225, 0.626], ["Y", 0.9514, 0.389, 0.8816], ["Y", 0.3472, 0.7243, 0.8744], ["O", 0.8362, 0.0934, 0.7996], ["P", 0.5327, 0.5271, 0.8069], ["Y", 0.5421, 0.9574, 0.7314], ["Y", 0.1913, 0.1762, 0.9346], ["O", 0.1987, 0.652, 0.697], ["O", 0.3201, 0.6367, 0.6204], ["P", 0.7243, 0.9916, 0.8697], ["O", 0.5387, 0.5296, 0.9305], ["P", 0.5852, 0.4542, 0.7048], ["O", 0.676, 0.3102, 0.9607], ["O", 0.4647, 0.6086, 0.8897], ["Y", 0.0838, 0.6705, 0.8246], ["Y", 0.3122, 0.5364, 0.7123], ["O", 0.4143, 0.0532, 0.737], ["Y", 0.5294, 0.7476, 0.9351], ["Y", 0.4551, 0.9699, 0.8193], ["Y", 0.7172, 0.4805, 0.9322], ["Y", 0.97, 0.8217, 0.9385], ["Y", 0.281, 0.092, 0.7051], ["O", 0.2758, 0.7592, 0.795], ["O", 0.5706, 0.4472, 0.8849], ["O", 0.1562, 0.9865, 0.9109], ["O", 0.3252, 0.9847, 0.6663], ["O", 0.6873, 0.0576, 0.6961], ["O", 0.4603, 0.5135, 0.6248], ["O", 0.2462, 0.3057, 0.7776], ["O", 0.6649, 0.6227, 0.8239], ["O", 0.7104, 0.5322, 0.6849], ["O", 0.1366, 0.5641, 0.8634], ["P", 0.7379, 0.9849, 0.7788], ["O", 0.1467, 0.8231, 0.9604], ["O", 0.8247, 0.6411, 0.9632], ["O", 0.7658, 0.3422, 0.9053], ["O", 0.8016, 0.8224, 0.7119], ["O", 0.9783, 0.5628, 0.7269], ["O", 0.5109, 0.6013, 0.7816], ["O", 0.8417, 0.1376, 0.6233], ["O", 0.1757, 0.0826, 0.75], ["O", 0.9613, 0.9923, 0.622], ["O", 0.8393, 0.4524, 0.85], ["O", 0.7001, 0.9774, 0.9019], ["Y", 0.1751, 0.6659, 0.6508], ["O", 0.1406, 0.3238, 0.964], ["Y", 0.9499, 0.3725, 0.7504], ["Y", 0.2639, 0.5465, 0.7882], ["O", 0.7641, 0.3125, 0.7778], ["O", 0.6425, 0.3451, 0.6214], ["O", 0.9777, 0.7781, 0.8485], ["O", 0.8752, 0.2043, 0.9628], ["O", 0.836, 0.9829, 0.6642], ["Y", 0.9127, 0.0519, 0.7102], ["P", 0.3225, 0.5043, 0.6334], ["P", 0.7653, 0.219, 0.6991], ["O", 0.0153, 0.6873, 0.6801], ["O", 0.5378, 0.396, 0.7968], ["O", 0.8023, 0.9198, 0.8584], ["O", 0.5125, 0.5433, 0.7051], ["O", 0.6949, 0.8738, 0.622], ["O", 0.4676, 0.0026, 0.6234], ["Y", 0.645, 0.6954, 0.7418], ["O", 0.4879, 0.301, 0.6981], ["O", 0.5746, 0.9215, 0.8557], ["Y", 0.8941, 0.8061, 0.6732], ["O", 0.3242, 0.3507, 0.9039], ["Y", 0.5761, 0.2409, 0.8715], ["Y", 0.7854, 0.6126, 0.8635], ["Y", 0.5688, 0.2671, 0.7612], ["O", 0.9214, 0.2661, 0.7058], ["O", 0.027, 0.1953, 0.7488], ["O", 0.2579, 0.2993, 0.7238], ["O", 0.8128, 0.1558, 0.8636]]}, "definitions": "The barrier for holes is the channel's valence edge less the insulator's, and that for electrons is the insulator's conduction edge less the channel's. By our own rule, the glass's valence edge passes over one filled level for every 20 anions, which in oxides usually puts it 0.2 to 0.7 eV under the highest, and with nitrogen can put it further. Its conduction edge passes over up to as many empty levels that are spread over fewer than ten atoms.", "run_times": ["r²SCAN and HSE06 on the channel's crystal (4 atoms): 11 s on 16 vCPUs (Intel Xeon).", "melt, quench and vibrations of the glass with PET-MAD, 6 runs (101 atoms): 1,452 to 2,289 s each on 4 vCPUs (AMD EPYC).", "r²SCAN relaxation of the glass in the DFT code, 6 runs (101 atoms): 129 to 437 s each on 16 vCPUs (AMD EPYC).", "levels of the glass in the DFT code, once with HSE06 and twice with dielectric-dependent PBE0, 6 runs (101 atoms): 184 to 382 s each on 16 vCPUs (AMD EPYC).", "melt and quench of the insulator on the channel with PET-MAD, 10 runs (289 atoms): 930 to 1,934 s each on 16 vCPUs (AMD EPYC, Intel Xeon).", "r²SCAN relaxation of the stack in the DFT code, 10 runs (379 atoms): 433 to 1,016 s each on 16 vCPUs (AMD EPYC, Intel Xeon)."]}